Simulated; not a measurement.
{"material": "amorphous B₄₆Si₄₀C₁₄ at 2.492 g/cm³", "family": "covalent amorphous films", "design": {"base": "B", "second": "C", "second_percent": 14, "third": "Si", "third_percent": 40, "fourth": null, "fourth_percent": 0, "packing": 102}, "nominal_atomic_percent": {"B": 46.0, "C": 14.0, "Si": 40.0}, "method": "One cell of this glass, which learned potentials quenched from the melt and DFT then relaxed. One cell's values scatter about the glass's. Springs hindered gas molecules from forming while it was hot, and where there is Si they also hinder any O from bonding to C or H. The density is an input. So fast a quench leaves far more dangling bonds than a real film has, and the composition may really crystallise or unmix. VASP then calculated the cells in r²SCAN+rVV10 at one k-point, without spin. A cell counts as relaxed if no force is over 0.15 eV/Å. A learned potential proposes how the ions follow a strain or a field, and directions in which it slides are pinned. That can leave one cell's modulus a fifth too high. The moduli are Voigt's averages, an upper bound. Neighbours are counted within 0.4 Å of the sum of their covalent radii but not across four-membered rings, and their means are over the atoms other than hydrogen. The mean bond length averages each kind of bond's median, and leaves out bonds to hydrogen. The formation energy is from the elements' crystals and molecules, whose runs had their own cutoff and k-meshes, with no correction. The electrons' responses are plain r²SCAN's. The spectrum is of independent electrons on a finer mesh, with the empty bands raised by HSE06's shift. The index is at 633 nm, from ε∞ in a finite field, with that spectrum's dispersion. A defect's absorption can pull a cell's index below √ε∞.", "check_against_measurements": {"summary": "Against measurements on deposited films, at their measured densities, this method's mean error, and its root-mean-square error in a change, were: Young's modulus 15% high and 31% (9 cases, and 4 with no value); index 31% high and 76% (10 cases, and 7 with no value); dielectric constant κ 4% low and 23% (13 cases, and 1 with no value). Over amorphous materials of all sorts, they were 1% high and 2% for 50 bond lengths, and 1% high and 13% for 53 coordination numbers. The index did no better than predicting no change. No formation energy or thermal conductivity was compared.", "properties": {"Young's modulus": {"bar": "missed, with an error in a change of 31%, against a bar of 22% and 143% for predicting no change", "least_change_taken_as_resolved": "37%"}, "dielectric constant κ": {"bar": "missed, with an error in a change of 23%, against a bar of 15% and 40% for predicting no change", "least_change_taken_as_resolved": "27%"}, "mean bond length": {"bar": "missed, with an error in a change of 2.7% among films, against a bar of 2% and 22% for predicting no change", "least_change_taken_as_resolved": "4%"}, "mean coordination number": {"bar": "missed, with an error in a change of 13% (15% among films), against a bar of 10% and 69% for predicting no change", "least_change_taken_as_resolved": "17%"}}, "failed": {"refractive index": "an error in a change of 76%, against a bar of 3.5% and 18% for predicting no change"}}, "doubts": ["Its gap in r²SCAN is under 0.25 eV on the spectrum's finer mesh, and defect levels often inflate such a cell's ε∞, which here is 16.6."], "atoms_in_the_cell": {"B": 46, "C": 14, "Si": 40}, "density_g_per_cm3": 2.492, "youngs_modulus_gpa": 206.013, "mean_coordination": 4.68, "mean_bond_length_angstrom": 1.959, "formation_energy_ev_per_atom": 0.297, "pressure_gpa": -3.235, "bulk_modulus_gpa": 123.19, "shear_modulus_gpa": 84.343, "electronic_dielectric_constant": 16.572, "hse06_gap_between_levels_at_gamma_ev": 0.718, "failures": [], "structure_from_the_learned_potential": {"cubic_cell_side_angstrom": 10.603, "positions_angstrom": {"B": [[6.838, 4.443, 3.683], [6.414, 3.031, 1.147], [4.906, 5.138, 5.454], [3.0, 7.569, 8.51], [6.199, 0.109, 8.157], [3.876, 6.561, 7.409], [6.0, 5.555, 2.615], [5.668, 2.834, 3.942], [5.575, 1.734, 8.17], [5.407, 6.449, 6.671], [5.125, 4.595, 3.917], [6.76, 8.993, 1.192], [7.011, 2.851, 2.846], [7.581, 10.073, 3.979], [3.816, 9.332, 6.094], [5.262, 3.535, 7.921], [0.319, 2.681, 7.38], [5.493, 0.859, 6.622], [7.919, 4.988, 6.693], [4.26, 8.434, 7.614], [5.257, 5.381, 8.189], [4.753, 3.597, 6.272], [6.15, 4.823, 6.807], [2.1, 2.03, 2.908], [5.577, 2.001, 2.333], [9.886, 3.235, 2.693], [3.788, 8.129, 4.74], [3.368, 3.121, 0.001], [4.659, 3.246, 1.098], [6.284, 7.931, 6.997], [5.729, 4.709, 0.99], [5.45, 9.616, 6.845], [7.828, 8.353, 3.853], [7.219, 7.784, 8.443], [2.524, 5.898, 8.256], [3.059, 6.616, 9.938], [9.37, 1.853, 7.369], [6.091, 2.522, 6.697], [2.868, 8.268, 3.127], [7.157, 4.415, 1.981], [5.8, 8.985, 8.434], [4.64, 8.506, 3.326], [9.267, 0.071, 3.614], [5.053, 2.072, 5.366], [3.9, 6.524, 5.639], [0.782, 2.842, 2.898]], "C": [[1.05, 10.47, 7.753], [9.141, 10.032, 9.623], [1.018, 7.801, 6.116], [1.818, 6.365, 0.321], [10.138, 7.174, 8.745], [8.983, 7.423, 4.242], [9.924, 7.995, 1.274], [10.537, 10.409, 4.67], [9.634, 0.064, 2.003], [2.005, 9.538, 2.674], [1.246, 9.352, 10.571], [0.954, 6.13, 3.418], [9.023, 9.316, 6.657], [0.49, 1.694, 10.445]], "Si": [[8.357, 5.51, 4.836], [2.282, 6.464, 2.122], [0.267, 3.222, 9.312], [9.869, 6.799, 2.679], [10.172, 0.217, 6.542], [3.762, 2.372, 8.823], [6.143, 8.005, 10.171], [4.092, 5.03, 2.179], [0.718, 6.518, 7.46], [2.141, 4.692, 9.975], [8.127, 0.836, 8.761], [0.42, 9.445, 1.699], [2.071, 8.968, 7.245], [2.138, 1.789, 0.804], [3.866, 2.892, 3.06], [10.583, 4.612, 4.083], [0.642, 4.318, 6.313], [8.945, 4.381, 9.98], [8.464, 6.051, 8.407], [9.732, 1.744, 1.175], [7.81, 2.422, 10.462], [8.09, 2.938, 6.302], [0.365, 10.589, 9.54], [8.994, 8.64, 8.381], [3.364, 0.717, 5.648], [8.54, 2.152, 3.935], [1.978, 1.505, 7.402], [10.099, 8.557, 5.324], [2.976, 4.841, 6.458], [9.067, 4.816, 1.667], [1.673, 0.306, 3.918], [8.675, 9.464, 0.822], [2.0, 7.063, 4.745], [5.073, 5.95, 10.12], [2.697, 10.071, 0.908], [6.012, 10.535, 2.74], [6.323, 7.581, 2.777], [4.743, 9.041, 1.432], [0.451, 7.558, 10.419], [7.349, 9.424, 5.845]]}}, "structure_relaxed_by_dft": {"cubic_cell_side_angstrom": 10.603, "positions_angstrom": {"B": [[6.818, 4.473, 3.682], [6.409, 3.105, 1.117], [4.768, 5.125, 5.407], [2.988, 7.546, 8.565], [6.363, 0.204, 7.951], [3.83, 6.552, 7.423], [5.998, 5.605, 2.625], [5.66, 2.868, 3.933], [5.684, 1.805, 8.043], [5.332, 6.352, 6.671], [5.095, 4.606, 3.896], [6.721, 8.986, 1.182], [7.0, 2.901, 2.841], [7.615, 10.228, 3.942], [3.838, 9.301, 6.123], [5.071, 3.575, 7.911], [0.493, 2.594, 7.297], [6.441, 1.305, 6.477], [7.839, 4.864, 6.705], [4.165, 8.487, 7.726], [5.124, 5.36, 8.219], [4.563, 3.574, 6.235], [6.019, 4.728, 6.813], [2.15, 2.036, 2.907], [5.589, 2.077, 2.274], [9.888, 3.181, 2.683], [3.715, 8.061, 4.78], [3.351, 3.088, 0.006], [4.653, 3.312, 1.086], [6.257, 7.74, 7.099], [5.723, 4.78, 0.979], [5.458, 9.211, 6.706], [7.841, 8.448, 3.865], [7.207, 7.683, 8.434], [2.487, 5.897, 8.291], [3.018, 6.554, 9.973], [9.464, 1.886, 7.533], [6.065, 2.887, 6.683], [2.807, 8.231, 3.16], [7.165, 4.475, 1.969], [5.866, 9.042, 8.395], [4.538, 8.329, 3.348], [9.35, 0.009, 3.593], [5.115, 2.072, 5.384], [3.801, 6.512, 5.678], [0.797, 2.773, 2.885]], "C": [[1.096, 10.421, 7.79], [9.13, 9.961, 9.659], [0.958, 7.796, 6.155], [1.745, 6.294, 0.337], [10.086, 7.133, 8.72], [8.946, 7.474, 4.282], [9.888, 7.963, 1.29], [10.58, 10.459, 4.689], [9.653, 0.026, 2.006], [1.997, 9.531, 2.676], [1.235, 9.264, 10.576], [0.904, 6.097, 3.464], [8.955, 9.462, 6.673], [0.486, 1.631, 10.441]], "Si": [[8.337, 5.452, 4.834], [2.218, 6.43, 2.138], [0.259, 3.105, 9.255], [9.838, 6.8, 2.717], [10.267, 0.262, 6.582], [3.804, 2.328, 8.874], [6.097, 8.068, 10.126], [4.085, 5.053, 2.168], [0.663, 6.446, 7.447], [2.145, 4.647, 9.952], [8.198, 0.787, 8.847], [0.429, 9.397, 1.7], [2.066, 8.908, 7.265], [2.149, 1.734, 0.804], [3.881, 2.918, 3.038], [10.501, 4.594, 4.096], [0.643, 4.289, 6.287], [9.008, 4.334, 9.981], [8.446, 5.977, 8.434], [9.739, 1.699, 1.159], [7.8, 2.439, 10.48], [8.248, 2.783, 6.257], [0.369, 10.515, 9.559], [8.942, 8.625, 8.348], [3.478, 0.672, 5.602], [8.515, 2.149, 3.896], [2.131, 1.374, 7.388], [10.037, 8.606, 5.374], [2.902, 4.87, 6.394], [9.098, 4.802, 1.664], [1.75, 0.295, 3.954], [8.664, 9.417, 0.848], [1.914, 7.088, 4.746], [5.042, 6.008, 10.109], [2.67, 10.027, 0.901], [6.148, 0.103, 2.575], [6.333, 7.642, 2.803], [4.723, 9.167, 1.612], [0.403, 7.506, 10.415], [7.289, 10.036, 5.92]]}}, "run_times": ["melt and quenches on learned NEPs in LAMMPS, and an anneal on PET-MAD-S 1.6, 6 runs (100 atoms): 2,712 to 5,836 s each on 4 vCPUs (AMD EPYC, Intel Xeon).", "r²SCAN+rVV10 relaxation in VASP, 6 runs (100 atoms): 272 to 1,242 s each on 16 vCPUs (AMD EPYC, Intel Xeon).", "r²SCAN response to a field in VASP, with no result, 3 runs: 44 to 2,544 s each on 16 vCPUs (AMD EPYC, Intel Xeon).", "r²SCAN+rVV10 elastic constants in VASP, 6 runs (100 atoms): 727 to 1,568 s each on 16 vCPUs (AMD EPYC, Intel Xeon).", "HSE06 levels in VASP, 4 runs (100 atoms): 65 to 171 s each on 16 vCPUs (AMD EPYC, Intel Xeon).", "r²SCAN optical spectrum in VASP, 4 runs (100 atoms): 261 to 359 s each on 16 vCPUs (AMD EPYC, Intel Xeon).", "r²SCAN response to a field in VASP (100 atoms): 1,464 s on 16 vCPUs (AMD EPYC).", "r²SCAN+rVV10 force constants in VASP (100 atoms): 391 s on 16 vCPUs (AMD EPYC)."]}